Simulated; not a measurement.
{"formula": "La2CoCuC", "space_group": "P4/mmm", "property": "plasma frequency and Fermi velocity", "method": {"name": "r²SCAN", "program": "The DFT code and BoltzTraP2 26.3.1", "known_error": "In our tests on 28 metals, its plasma frequencies missed the measured ones by 13% in the median and were mostly too high, most of all in the magnets Fe and FeSn, at 1.7 and 2.6 times the measured."}, "notes": ["BoltzTraP2 interpolated the bands from 245 irreducible k-points. The sums over the Fermi surface are at 300 K, without spin–orbit coupling. The plasma frequency is Drude's, unscreened. All electrons are taken to have one mean free path λ, which isn't calculated. Correlations that make electrons heavier are left out.", "These are the figures of the magnetic order that is given, and can change much with that order.", "The remaining notes are on the crystal's structure and ground state.", "r²SCAN puts the magnetic metals Cr, Fe and Co too low in energy beside many of their compounds, so one that has been made can seem unstable, most of all where that element is among its competing phases.", "r²SCAN can give a metal moments that are too large, or that the real one lacks, and can choose the wrong order."], "structure": {"cell": {"a": 5.324, "c": 3.617}, "sites": [["La", "2e", 0, 0.5, 0.5], ["Co", "1a", 0, 0, 0], ["Cu", "1c", 0.5, 0.5, 0], ["C", "1b", 0, 0, 0.5]], "relaxed_in": "r²SCAN", "starting_structure": "a calculated one from the Alexandria database"}, "values": {"plasma_frequency_eV": 2.69, "rms_fermi_velocity_1e5_m_per_s": 3.53, "resistivity_times_mean_free_path_1e-16_ohm_m2": 26.3, "lowest_plasma_frequency_eV": 2.5, "highest_plasma_frequency_eV": 2.78, "resistivity_times_mean_free_path_along_best_axis_1e-16_ohm_m2": 24.9, "resistivity_times_mean_free_path_along_worst_axis_1e-16_ohm_m2": 29.7}, "ground_state": {"method": "r²SCAN", "program": "dft", "energy_above_hull_meV_per_atom": 30, "magnetic_order": "antiferromagnetic"}, "notes_on_the_results": {"notes": ["The plasma frequency is 2.78 eV in the ab plane and 2.50 along c, with a root mean square of 2.69. On their own k-mesh, these sums have 0.46 states per eV and atom at the Fermi level.", "The resistivity times λ is 24.9 × 10⁻¹⁶ Ω m² in the ab plane and 29.7 along c, with a harmonic mean of 26.3."]}, "run_times": {"this_property": ["r²SCAN single point with band energies, 5 runs (10 atoms, 490 k-points, spin-polarised): from 16 s (bands at 48 k-points) to 36 s (bands at 320 k-points) on 16 vCPUs (AMD EPYC), summing to 2.2 min.", "BoltzTraP2, band interpolation and Boltzmann transport, 3 runs (10 atoms, 12 bands): from 3 s (48 irreducible k-points) to 4 s (245 irreducible k-points) on 4 vCPUs (AMD EPYC), summing to 10 s.", "Together these used 36 vCPU-minutes."]}}